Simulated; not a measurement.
{"formula": "Sr4MnTi3O12", "space_group": "Im-3m", "property": "electric field gradients and quadrupole couplings", "method": {"name": "r²SCAN+U (U = 1.7 eV on Mn and 1.4 eV on Ti)", "program": "dft", "known_error": "In our tests on 74 crystals, none a known magnet or with a U, 83 quadrupole couplings lay typically 10% from the measured ones, but small ones can be far off, and in four salts with nearly degenerate d orbitals Fe's Mössbauer splittings were mostly 1.6 to 3 times too large."}, "notes": ["The gradients are for atoms at rest. Vzz is the tensor's principal value of largest size. A coupling is the size of eQVzz/h, for the isotope's tabulated quadrupole moment Q (Stone, IAEA, INDC(NDS)-0833, 2021). A site's number counts its element's sites in the structure's order.", "The gradients are those of the magnetic state, whose order, uneven filling of the orbitals or slight distortion can give a site a gradient or an asymmetry that the structure's symmetry forbids. Where it makes a site's atoms differ, the largest is given. An NQR line leaves out the hyperfine field of that order, which would split it.", "The remaining notes are on the crystal's structure and ground state.", "In our tests on oxides, the gap in r²SCAN with a U missed measured ones by 0.5 eV on average, and was about as often too wide as too narrow.", "r²SCAN+U can choose the wrong magnetic order, or give one to a crystal that really has none."], "structure": {"cell": {"a": 7.763}, "sites": [["Sr", "8c", 0.25, 0.25, 0.25], ["Mn", "2a", 0, 0, 0], ["Ti", "6b", 0, 0.5, 0.5], ["O", "12d", 0.25, 0, 0.5], ["O", "12e", 0.2462, 0, 0]], "relaxed_in": "r²SCAN+U (U = 1.7 eV on Mn and 1.4 eV on Ti)", "starting_structure": "a calculated one from the Alexandria database"}, "values": {"sites": {"Sr": {"Vzz_1e21_V_per_m2": -0.74, "asymmetry": 0.0, "isotope": "87Sr", "quadrupole_coupling_size_MHz": 5.47, "highest_NQR_line_MHz": 0.911}, "Mn": {"Vzz_1e21_V_per_m2": 0.007, "asymmetry": 0.08, "isotope": "55Mn", "quadrupole_coupling_size_MHz": 0.059, "highest_NQR_line_MHz": 0.018}, "Ti": {"Vzz_1e21_V_per_m2": 2.93, "asymmetry": 0.0, "Vzz_axis": "along ⟨100⟩ (towards a neighbouring O)", "isotope": "49Ti", "quadrupole_coupling_size_MHz": 17.5, "highest_NQR_line_MHz": 3.74}, "O1": {"Vzz_1e21_V_per_m2": 1.84, "asymmetry": 0.0, "isotope": "17O", "quadrupole_coupling_size_MHz": 1.14, "highest_NQR_line_MHz": 0.341}, "O2": {"Vzz_1e21_V_per_m2": 7.65, "asymmetry": 0.0, "isotope": "17O", "quadrupole_coupling_size_MHz": 4.74, "highest_NQR_line_MHz": 1.42}}}, "ground_state": {"method": "r²SCAN+U", "program": "dft", "energy_above_hull_meV_per_atom": 3, "magnetic_order": "antiferromagnetic"}, "notes_on_the_results": {"notes": ["Among the atoms of Ti, Vzz lies along 3 different directions."]}, "run_times": {"this_property": ["r²SCAN+U single point with electric field gradients (40 atoms, 108 k-points, spin-polarised): 42 s on 16 vCPUs (AMD EPYC)."]}}